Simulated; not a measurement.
{"series": "A free film of cubic (Fm-3m) ZrO2 with (100) faces, 6 layers of cations thick, at its crystal's own lattice, with n × (H2O taken up) on each face of the cell", "what_changes": "the number n", "about": "These values are gathered from the members' own records, and the series may have further members that aren't given here. A pair of members is compared in the methods that have both. The methods disagree on it if two put it in opposite orders, each by more than any stated margin, and it's otherwise too close to tell if one is within that margin. Signs are counted likewise. A percentage is null where the mean size is within the margin. Agreement between methods doesn't show that they're right.", "quantities": [{"quantity": "the film's energy over the compound's usual crystal, against free H2O at 0 K, in meV per cation", "methods_and_checks": ["Single points, in VASP unless another code is named, on r²SCAN+rVV10 structures that the learned potential PET-MAD searched, at 0 K with static nuclei. One-shot HSE06 is HSE06's energy and levels on r²SCAN+rVV10's orbitals, without self-consistency. r²SCAN+rVV10's adsorption energies of water, with no vibrations, against 10 heats measured on oxides' powders: 39% off on average (our mark is 25%), and 10 are too large in size; the changes between them are 59% off (mark 50%), and 26 of 33 go the right way. This missed our marks. r²SCAN+rVV10's adsorption energies of water and ammonia, with no vibrations, against 6 from thermal desorption off single faces of TiO2 and MgO: 24% off on average (our mark is 25%), and 5 are too large in size; the changes between them are 40% off (mark 50%), and 6 of 6 go the right way. This met our marks. r²SCAN+rVV10's surface energies with water, against 7 measured on powders: 62% off on average (our mark is 25%), and 0 are too large in size; the changes between them are 92% off (mark 50%), and 13 of 17 go the right way. This missed our marks. A search with twice the effort, from another seed, found a lower form, by over 0.02 J/m², in 3 of 34 films with an ending or moved ions that keep their phase. The largest gain was 0.09 J/m², or 8% of their mean surface energy. The records give the forms so found, but a film with no such start may have missed as much."], "members": [{"member": "n = 1", "note": "It has left its phase, as it was cut, and its middle fits the polar orthorhombic (Pca2₁) crystal.", "r²SCAN+rVV10": 187.5, "r²SCAN": 163.9, "PBEsol": 155.0, "LDA": 130.8, "one-shot HSE06": 177.4, "HSE06": 176.7}, {"member": "n = 2", "note": "It has left its phase, as it was cut, and its middle fits the tetragonal (P4₂/nmc) crystal.", "r²SCAN+rVV10": 20.0, "r²SCAN": 38.2, "PBEsol": 8.7, "LDA": -132.6, "one-shot HSE06": 89.0, "HSE06": 85.1}], "agreement": {"margin": 3.0, "all methods": {"on_each_member's_sign": {"agree": 1, "disagree": 1}, "on_each_pair's_order": {"agree": 1, "disagree": 0}}, "r²SCAN against r²SCAN+rVV10": {"on_each_member's_sign": {"agree": 2, "disagree": 0}, "on_each_pair's_order": {"agree": 1, "disagree": 0}, "mean_difference": -2.7, "mean_absolute_difference_as_percent_of_the_mean_size": 20.1, "mean_absolute_difference_in_changes_between_members_as_percent_of_their_mean_size": 25.0}, "PBEsol against r²SCAN+rVV10": {"on_each_member's_sign": {"agree": 2, "disagree": 0}, "on_each_pair's_order": {"agree": 1, "disagree": 0}, "mean_difference": -21.9, "mean_absolute_difference_as_percent_of_the_mean_size": 21.1, "mean_absolute_difference_in_changes_between_members_as_percent_of_their_mean_size": 12.7}, "LDA against r²SCAN+rVV10": {"on_each_member's_sign": {"agree": 1, "disagree": 1}, "on_each_pair's_order": {"agree": 1, "disagree": 0}, "mean_difference": -105.0, "mean_absolute_difference_as_percent_of_the_mean_size": 100.9, "mean_absolute_difference_in_changes_between_members_as_percent_of_their_mean_size": 57.3}, "one-shot HSE06 against r²SCAN+rVV10": {"on_each_member's_sign": {"agree": 2, "disagree": 0}, "on_each_pair's_order": {"agree": 1, "disagree": 0}, "mean_difference": 29.5, "mean_absolute_difference_as_percent_of_the_mean_size": 38.1, "mean_absolute_difference_in_changes_between_members_as_percent_of_their_mean_size": 47.2}, "HSE06 against r²SCAN+rVV10": {"on_each_member's_sign": {"agree": 2, "disagree": 0}, "on_each_pair's_order": {"agree": 1, "disagree": 0}, "mean_difference": 27.1, "mean_absolute_difference_as_percent_of_the_mean_size": 36.6, "mean_absolute_difference_in_changes_between_members_as_percent_of_their_mean_size": 45.3}}}, {"quantity": "the film's gap, in eV", "methods_and_checks": ["Single points, in VASP unless another code is named, on r²SCAN+rVV10 structures that the learned potential PET-MAD searched, at 0 K with static nuclei. One-shot HSE06 is HSE06's energy and levels on r²SCAN+rVV10's orbitals, without self-consistency. The crystals' ionisation energies in HSE06, one-shot or self-consistent, against 9 from photoemission on oxides and GaN: 7% off on average (our mark is 10%), and 3 are too large in size; the changes between them are 71% off (mark 50%), and 24 of 27 go the right way. This missed our marks. A search with twice the effort, from another seed, found a lower form, by over 0.02 J/m², in 3 of 34 films with an ending or moved ions that keep their phase. The largest gain was 0.09 J/m², or 8% of their mean surface energy. The records give the forms so found, but a film with no such start may have missed as much. With hydrogen on the faces, the levels depend on which of several nearly tied arrangements is lowest. In 33 of our first 94 watered films with several forms, those within 0.1 eV of each other differed by over 0.5 eV in the vacuum's step, and by up to 1.9 eV, or 30% of an ionisation energy. One-shot gaps are wider than self-consistent ones by 10% in TiO2, 32% in CeO2, and within 5% of them in our other compounds that had both."], "members": [{"member": "n = 1", "note": "It has left its phase, as it was cut, and its middle fits the polar orthorhombic (Pca2₁) crystal.", "r²SCAN+rVV10": 4.26, "one-shot HSE06": 5.5, "HSE06": 5.38}, {"member": "n = 2", "note": "It has left its phase, as it was cut, and its middle fits the tetragonal (P4₂/nmc) crystal.", "r²SCAN+rVV10": 4.5, "one-shot HSE06": 5.75, "HSE06": 5.64}], "agreement": {"margin": 0.05, "all methods": {"on_each_member's_sign": {"agree": 2, "disagree": 0}, "on_each_pair's_order": {"agree": 1, "disagree": 0}}, "one-shot HSE06 against r²SCAN+rVV10": {"on_each_member's_sign": {"agree": 2, "disagree": 0}, "on_each_pair's_order": {"agree": 1, "disagree": 0}, "mean_difference": 1.25, "mean_absolute_difference_as_percent_of_the_mean_size": 28.4, "mean_absolute_difference_in_changes_between_members_as_percent_of_their_mean_size": 4.2}, "HSE06 against r²SCAN+rVV10": {"on_each_member's_sign": {"agree": 2, "disagree": 0}, "on_each_pair's_order": {"agree": 1, "disagree": 0}, "mean_difference": 1.13, "mean_absolute_difference_as_percent_of_the_mean_size": 25.8, "mean_absolute_difference_in_changes_between_members_as_percent_of_their_mean_size": 8.3}}}, {"quantity": "the energy of the change from the bare film, against free H2O at 0 K, in eV for each (H2O taken up)", "methods_and_checks": ["Single points, in VASP unless another code is named, on r²SCAN+rVV10 structures that the learned potential PET-MAD searched, at 0 K with static nuclei. One-shot HSE06 is HSE06's energy and levels on r²SCAN+rVV10's orbitals, without self-consistency. r²SCAN+rVV10's adsorption energies of water, with no vibrations, against 10 heats measured on oxides' powders: 39% off on average (our mark is 25%), and 10 are too large in size; the changes between them are 59% off (mark 50%), and 26 of 33 go the right way. This missed our marks. r²SCAN+rVV10's adsorption energies of water and ammonia, with no vibrations, against 6 from thermal desorption off single faces of TiO2 and MgO: 24% off on average (our mark is 25%), and 5 are too large in size; the changes between them are 40% off (mark 50%), and 6 of 6 go the right way. This met our marks. r²SCAN+rVV10's surface energies with water, against 7 measured on powders: 62% off on average (our mark is 25%), and 0 are too large in size; the changes between them are 92% off (mark 50%), and 13 of 17 go the right way. This missed our marks. A search with twice the effort, from another seed, found a lower form, by over 0.02 J/m², in 3 of 34 films with an ending or moved ions that keep their phase. The largest gain was 0.09 J/m², or 8% of their mean surface energy. The records give the forms so found, but a film with no such start may have missed as much."], "members": [{"member": "n = 1", "note": "It has left its phase, as it was cut, and its middle fits the polar orthorhombic (Pca2₁) crystal.", "r²SCAN+rVV10": -4.016, "r²SCAN": -3.903, "PBEsol": -3.541, "LDA": -3.814, "one-shot HSE06": -3.647, "HSE06": -3.624}, {"member": "n = 2", "note": "It has left its phase, as it was cut, and its middle fits the tetragonal (P4₂/nmc) crystal.", "r²SCAN+rVV10": -2.51, "r²SCAN": -2.328, "PBEsol": -2.209, "LDA": -2.697, "one-shot HSE06": -2.089, "HSE06": -2.086}], "agreement": {"margin": 0.03, "all methods": {"on_each_member's_sign": {"agree": 2, "disagree": 0}, "on_each_pair's_order": {"agree": 1, "disagree": 0}}, "r²SCAN against r²SCAN+rVV10": {"on_each_member's_sign": {"agree": 2, "disagree": 0}, "on_each_pair's_order": {"agree": 1, "disagree": 0}, "mean_difference": 0.147, "mean_absolute_difference_as_percent_of_the_mean_size": 4.5, "mean_absolute_difference_in_changes_between_members_as_percent_of_their_mean_size": 4.6}, "PBEsol against r²SCAN+rVV10": {"on_each_member's_sign": {"agree": 2, "disagree": 0}, "on_each_pair's_order": {"agree": 1, "disagree": 0}, "mean_difference": 0.388, "mean_absolute_difference_as_percent_of_the_mean_size": 11.9, "mean_absolute_difference_in_changes_between_members_as_percent_of_their_mean_size": 11.6}, "LDA against r²SCAN+rVV10": {"on_each_member's_sign": {"agree": 2, "disagree": 0}, "on_each_pair's_order": {"agree": 1, "disagree": 0}, "mean_difference": 0.0075, "mean_absolute_difference_as_percent_of_the_mean_size": 6.0, "mean_absolute_difference_in_changes_between_members_as_percent_of_their_mean_size": 25.8}, "one-shot HSE06 against r²SCAN+rVV10": {"on_each_member's_sign": {"agree": 2, "disagree": 0}, "on_each_pair's_order": {"agree": 1, "disagree": 0}, "mean_difference": 0.395, "mean_absolute_difference_as_percent_of_the_mean_size": 12.1, "mean_absolute_difference_in_changes_between_members_as_percent_of_their_mean_size": 3.5}, "HSE06 against r²SCAN+rVV10": {"on_each_member's_sign": {"agree": 2, "disagree": 0}, "on_each_pair's_order": {"agree": 1, "disagree": 0}, "mean_difference": 0.408, "mean_absolute_difference_as_percent_of_the_mean_size": 12.5, "mean_absolute_difference_in_changes_between_members_as_percent_of_their_mean_size": 2.1}}}]}